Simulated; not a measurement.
{"formula": "La5O2NS4", "space_group": "C2/m", "property": "refractive index and optical absorption", "method": {"name": "r²SCAN by independent particles, moved to HSE06's gap, without excitons, local fields, phonons or spin–orbit coupling", "program": "dft", "known_error": "In our tests on 54 crystals with direct gaps over 1.2 eV, it missed the refractive index measured below the gap by 3% on average, while Abbe numbers were about a quarter too high, and absorption near the edge was often only half the measured."}, "notes": ["r²SCAN misplaces the f levels of La, so the transitions from or to them are unreliable.", "The onsets share the error of HSE06's gap. In our tests on 150 semiconductors to which it gave 1 to 4 eV, HSE06 missed the measured gap by 0.3 eV on average, and was up to about 1 eV too narrow in ionic ones.", "Coordinates of k are in the reciprocal axes of the conventional cell.", "The remaining notes are on the crystal's structure and ground state.", "The gap in r²SCAN is typically 20 to 30% too narrow, by our tests."], "caution": "Some of these results are doubtful; see the notes after them.", "values": {"refractive_index_at_long_wavelengths": 2.39, "electronic_permittivity": 5.72, "refractive_index_at_589_nm": 2.52, "refractive_index_at_589_nm_by_polarisation": {"at 31° from c": 2.48, "along b": 2.51, "at 20° from a": 2.57}, "birefringence_at_long_wavelengths": 0.071, "birefringence_at_589_nm": 0.09, "abbe_number": null, "onset_of_direct_absorption_at_1_per_μm_eV": 2.88, "onset_above_band_gap_eV": 0.61, "onset_of_direct_absorption_at_10_per_μm_eV": 3.47, "direct_absorption_at_589_nm_per_μm": 0, "efficiency_of_an_ideal_solar_cell_0.5_μm_thick_by_direct_absorption_percent": 4.4}, "structure": {"cell": {"a": 15.784, "b": 4.097, "c": 16.79, "beta": 101.04}, "sites": [["La", "4i", 0.0165, 0, 0.1673], ["La", "4i", 0.0778, 0, 0.5933], ["La", "4i", 0.2667, 0, 0.2064], ["La", "4i", 0.3592, 0, 0.5859], ["La", "4i", 0.3756, 0, 0.9755], ["O", "4i", 0.1379, 0, 0.0964], ["O", "4i", 0.4966, 0, 0.0857], ["N", "4i", 0.0728, 0, 0.4504], ["S", "4i", 0.1785, 0, 0.9005], ["S", "4i", 0.2869, 0, 0.4058], ["S", "4i", 0.3424, 0, 0.7567], ["S", "4i", 0.453, 0, 0.2836]], "relaxed_in": "r²SCAN", "starting_structure": "a calculated one from the Materials Project"}, "ground_state": {"method": "r²SCAN", "program": "dft", "energy_above_hull_meV_per_atom": 3, "magnetic_order": "none"}, "notes_on_the_results": {"notes": ["Every transition is moved up by 0.62 eV, which makes the least direct gap 2.76 eV, as in HSE06. The band gap in HSE06 is 2.27 eV, and without phonons nothing is absorbed between the two.", "The transition across r²SCAN's least direct gap, at a point near k = (0, 0.49, 0.5), is forbidden or nearly so: its Kane energy 2|p|²/m is under 0.01 eV. The first transition at that point whose mean Kane energy is 1 eV or more lies 2.23 eV higher.", "Some polarisation reaches 1 per μm at 2.85 eV, and at 3.05 eV all of them do, a spread of 0.19 eV.", "Up to 10 eV, the mean ε₂, smoothed, has a peak of 7.5 at 7.2 eV.", "The mean index rises by 0.1172 from 656 to 486 nm, for an Abbe number of 13.0, which doesn't count, since the crystal absorbs at or near those wavelengths.", "Sunlight (AM1.5G) offers 9.4 mA/cm² above the band gap of 2.27 eV, of which a film 500 nm thick on a mirror, with no reflection at its front, absorbs 2.5. With only the radiative loss of a perfect absorber with that gap, a film's efficiency would be 4.4%. That counts only direct absorption. With so indirect a gap a real film also absorbs with a phonon's help, as silicon does, and could be far more efficient."]}, "run_times": {"this_property": ["HSE06 single point with band energies (24 atoms, 24 k-points, bands at 3 k-points): 2.4 min on 32 vCPUs (AMD EPYC).", "r²SCAN single point with independent-particle optics, 2 runs (24 atoms, 40 k-points): 37 s (1 k-point for the optics, 160 empty bands) and 15 min (220 empty bands) on 16 vCPUs (AMD EPYC).", "Together these used 5.5 vCPU-hours."]}}